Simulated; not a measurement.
{"formula": "MnCo7", "space_group": "Fm-3m", "property": "barrier to an atom's migration", "of": {"atom": "Co", "mechanism": "interstitial", "path": "the easiest"}, "method": {"name": "r²SCAN in a supercell, on paths from nudged elastic bands in the learned potential PET-OMat", "program": "The DFT code, with UPET 0.3.1 and ASE 3.30 for the paths", "known_error": ""}, "notes": ["The barrier is the least energy, above the lowest form of one isolated interstitial, at which the hops that were found join into an endless path. The energy to make the interstitial, its binding to other defects, and zero-point motion are left out.", "The supercell has 64 atoms and repeats every 10.0 Å, with the crystal's lattice held. The interstitial is neutral, since the crystal is a metal.", "The potential's own figures, the hops' lengths and the size corrections come from structures that the learned potential PET-OMat relaxed and DFT didn't. The potential was trained on PBE.", "Each energy has its own size correction, for the strain between the defect and its periodic copies, which the potential finds in a cell of 256 atoms.", "For such a defect a potential can be much farther from DFT than for a simple ion in a salt. PET-OMat takes no spins as input, and learned mostly from parallel ones.", "An element's sites are numbered in the order in which the structure lists them.", "The search follows a limited number of forms and hops, and can miss a lower path.", "Fixed settings of the search for hops, unless a run says otherwise: BFGS relaxes the defect's forms to 0.015 eV/Å or for 150 steps, whichever comes first. Each hop is first relaxed halfway along, in up to 5 of the roomiest ways past the atoms in between. Only hops that may bear on a barrier, and a few more, get a band, by one of those ways. Another way gets one only if its middle lies below that band's top, so a lower way can be missed. A band starts with 5 to 9 images between its ends, and has springs of 1 eV/Å² and the improved tangent. FIRE moves it to 0.3 eV/Å or for 25 steps, and then, with its top image climbing and looser limits for the others, to 0.04 eV/Å or for 80 steps. A band that passes a resting place is split there. A top image that hasn't settled is then moved on its own, by BFGS. A hop is given up if its ends relax to other places, if over 0.12 eV/Å is left on its top image, or if an atom jumps over 2.2 Å between images. In a larger cell BFGS relaxes each form and saddle to 0.01 eV/Å or for 110 steps, with a saddle kept from moving along its unstable mode, or along its band if none is found. It counts as lost there if its fastest atom's distance to one of its 4 nearest neighbours changes by over 0.3 Å. Any band still running 120 minutes into the search is stopped, and so is any relaxation at 180 minutes.", "Fixed settings of the denser bands in PET-OMat: up to 12 hops that still have no saddle, and may decide the easiest path or the barrier that was asked for, get such bands from two starts, and keep the lower. Those have 7 to 35 images between their ends, whatever number the run has set, and springs of 5 eV/Å². FIRE moves them whole for up to 250 steps, and only then do their top images climb, by BFGS. They are given up 220 minutes into the search, and in this potential the search's other two limits on time are 180 minutes longer than usual.", "Fixed settings of DFT's correction of a hop: it takes up to 10 quasi-Newton steps, which start from the potential's force constants and move no atom over 0.2 Å. They end once the next is predicted to change the energy by under 0.02 eV, or 0.06 after the last that is allowed, and that change is added. A saddle whose first forces reach 0.15 eV/Å (rms) is also tested by a step off it, if any step is left.", "The remaining notes are on the crystal's structure and ground state.", "r²SCAN puts the magnetic metals Cr, Fe and Co too low in energy beside many of their compounds, so one that has been made can seem unstable, most of all where that element is among its competing phases.", "r²SCAN can give a metal moments that are too large, or that the real one lacks, and can choose the wrong order."], "values": {"barrier_eV": 0.24, "path_crosses_the_crystal": "in all three directions", "hops_calculated_in_DFT": [{"between": "form A and form A", "atoms_move_by_Å": [1.06, 1.03, 1.02], "saddle_above_the_lowest_form_eV": 0.24}], "neighbours_of_the_atom_that_moves_farthest": {"at_the_limiting_saddle": "6 Co at 2.10 to 2.27 Å and 1 Mn at 2.63 Å", "nearest_other_atom_there": "Co at 2.64 Å"}, "size_correction_in_the_barrier_eV": 0.0, "by_the_learned_potential_alone": {"barrier_eV": 0.29, "energies_along_the_limiting_hop_without_size_correction_eV": [0.01, 0.06, 0.19, 0.28, 0.23, 0.08, 0.0], "limiting_hop_bows_by_Å": 0.0}}, "structure": {"cell": {"a": 7.093}, "sites": [["Mn", "4a", 0, 0, 0], ["Co", "4b", 0.5, 0.5, 0.5], ["Co", "24d", 0, 0.25, 0.25]], "relaxed_in": "r²SCAN", "starting_structure": "a calculated one from the Alexandria database"}, "ground_state": {"method": "r²SCAN", "program": "dft", "energy_above_hull_meV_per_atom": 58, "magnetic_order": "ferromagnetic"}, "notes_on_the_results": {"notes": ["As the potential relaxes it, without DFT, the interstitial can rest in several forms. Form A is a pair of Co atoms 2.05 Å apart, in place of one on a site of Co2. Form B, which is 0.34 eV higher, is a pair of Co atoms 2.02 Å apart, in place of one on a site of Co1. Form C, which is 0.60 eV higher, is a pair of Co atoms 2.02 Å apart, in place of one on a site of Co2.", "The supercell's net moment is 129.4 μB with the interstitial at rest, and 129.6 at the saddle, where the moving Co has 1.9. Each was started from one pattern of spins, and other states of the spins or orbitals, which weren't searched, could shift the barrier.", "On the potential's interstitial and saddle, r²SCAN found forces of 0.19 eV/Å (rms). Relaxing them in r²SCAN moved atoms by up to 0.07 Å. That took 1 step for the interstitial and 1 step for the saddle.", "Of 12 candidate hops, the potential has a finished band for 3. The search dropped 3 of the 12 beforehand, for lying over about 5 eV halfway or for sliding to another resting place. Those with no finished band include one from form B to form C, in which 3 atoms move, by 1.02, 1.01 and 1.01 Å, whose roughly relaxed middle lies at 0.75 eV.", "In the supercell the potential has 0.28 eV for the saddle that limits its own easiest path, and on the same structures, with no atom moved, a second potential, MACE-MPA-0, has 0.18 eV."]}, "run_times": {"this_property": ["The learned potential PET-OMat, relaxations and nudged elastic bands for an interstitial's hops, then single points of the smaller cell in MACE-MPA-0 (65 atoms, at least 3 paths, minima and saddles relaxed again with 257 atoms): 17 min on 16 vCPUs (Intel Xeon).", "The learned potential PET-OMat, finite-difference Hessian to precondition DFT's steps, 2 runs (65 atoms): 48 s each on 4 vCPUs (AMD EPYC).", "r²SCAN single point, 5 runs (65 atoms, 4×4×4 k-mesh, spin-polarised): 1.9 to 5.6 min each on 16 vCPUs, summing to 20 min.", "Together these used 9.8 vCPU-hours."]}}